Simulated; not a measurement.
{"formula": "Ba6AgAu3", "space_group": "P2_1/m", "property": "Mössbauer parameters", "of": {"nucleus": "197Au"}, "method": {"name": "r²SCAN", "program": "dft", "known_error": "Those of linear gold(I) were 11 to 38% too small, and those of square-planar gold(III) up to 1.9 mm/s off, most of all where the measured one is near zero."}, "notes": ["Spin–orbit coupling is left out, which can move the gradients at and beside Au. In our tests it moved some heavy elements' by next to nothing, and Bi's in Bi₂Se₃ by over half.", "Where the asymmetry is near 1, the signs and Vzz's axis say little.", "The line was fitted to shifts from −1.47 to +2.45 mm/s, so one outside that range may be further off."], "caution": "Some of these results are doubtful; see the notes after them.", "structure": {"cell": {"a": 13.596, "b": 4.773, "c": 13.834, "beta": 109.12}, "sites": [["Ba", "2e", 0.0359, 0.25, 0.3926], ["Ba", "2e", 0.1038, 0.25, 0.9393], ["Ba", "2e", 0.3843, 0.25, 0.5417], ["Ba", "2e", 0.5731, 0.25, 0.9041], ["Ba", "2e", 0.7077, 0.25, 0.2434], ["Ba", "2e", 0.7669, 0.25, 0.7303], ["Ag", "2e", 0.4475, 0.25, 0.3011], ["Au", "2e", 0.0639, 0.25, 0.1664], ["Au", "2e", 0.3415, 0.25, 0.9242], ["Au", "2e", 0.8033, 0.25, 0.4985]], "relaxed_in": "r²SCAN", "starting_structure": "a calculated one from the Alexandria database"}, "values": {"sites": {"Au1": {"isomer_shift_mm_per_s": null, "quadrupole_splitting_mm_per_s": 0.05, "Vzz_1e21_V_per_m2": 0.42, "asymmetry": 0.94, "Vzz_axis": "at 60° to its shortest bond (to Ba)"}, "Au2": {"isomer_shift_mm_per_s": null, "quadrupole_splitting_mm_per_s": -0.41, "Vzz_1e21_V_per_m2": -3.72, "asymmetry": 0.52, "Vzz_axis": "at 71° to its shortest bond (to Ba)"}, "Au3": {"isomer_shift_mm_per_s": null, "quadrupole_splitting_mm_per_s": -0.95, "Vzz_1e21_V_per_m2": -8.71, "asymmetry": 0.41, "Vzz_axis": "at 79° to its shortest bond (to Ba)"}}}, "ground_state": {"method": "r²SCAN", "program": "dft", "energy_above_hull_meV_per_atom": 24, "magnetic_order": "none"}, "notes_on_the_results": {"notes": ["The parameters are for atoms at rest. Velocities are for the γ ray of 77.3 keV. The splitting has the sign of eQVzz, for the ground level's tabulated quadrupole moment Q of +547 mb (Stone, IAEA, INDC(NDS)-0833, 2021). A site's number counts its element's sites in the structure's order.", "At Au1 the isomer shift comes out as +8.60 mm/s.", "At Au1, a coarser mesh of k-points changes the quadrupole splitting by 0.01 mm/s.", "At Au2 the isomer shift comes out as +8.79 mm/s.", "At Au3 the isomer shift comes out as +7.88 mm/s.", "By Löwdin's projections in the DFT code, Au1's d orbitals hold 9.71 electrons, and dxy + dx²−y² − (dxz + dyz)/2 − dz² is +0.01, with z along the axis of Vzz; Au2's d orbitals hold 9.69 electrons, and dxy + dx²−y² − (dxz + dyz)/2 − dz² is 0.00, with z along the axis of Vzz; Au3's d orbitals hold 9.70 electrons, and dxy + dx²−y² − (dxz + dyz)/2 − dz² is −0.01, with z along the axis of Vzz. These counts move charge from anions to cations, so they compare only between sites with like neighbours, and to about 0.03 electron. A positive imbalance makes Vzz more positive, but uneven p orbitals, which aren't counted, often outweigh it.", "The isomer shift is against a source in Pt, from the density at the nucleus by a straight line that is fitted to the measured shifts of 12 sites. It misses those by nearly a fifth of their range, so the shift isn't given as a value."]}, "run_times": {"this_property": ["r²SCAN single point with electric field gradients (20 atoms, 224 k-points): 2.7 min on 16 vCPUs (Intel Xeon).", "r²SCAN single point with electric field gradients on a coarser k-mesh as a check (20 atoms, 120 k-points): 59 s on 16 vCPUs (Intel Xeon).", "r²SCAN single point (20 atoms, 120 k-points): 1.9 min on 16 vCPUs (Intel Xeon).", "Together these used 91 vCPU-minutes."]}}